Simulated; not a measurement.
{"material": "amorphous SiO₂/largely crystalline HfO₂ with an oxide layer of 50% Dy and 50% Zr, at 3.6×10¹⁴ cations/cm²", "family": "thinner and thicker dipole layers between amorphous silica and largely crystalline hafnia", "design": {"dopant": "Dy", "codopant": "Zr", "share": 50, "cations": 4}, "added_cations_1e14_per_cm2": {"Dy": 1.81, "Zr": 1.81}, "method": "Learned potentials made this structure. NEP89 quenched the two films, and PET-MAD relaxed them, and then, with every mass set to 25 u, melted the middle of the stack at 5000 K, held it at 3200 K for 4.5 ps, cooled it to 1400 K in 9 ps and then to 100 K, and relaxed it. r²SCAN in our DFT code at 500 eV (PAW, Γ point, dipole correction) then relaxed it for up to 12 steps, towards 0.12 eV/Å. Atoms tagged 0 stayed where the potentials put them, and those tagged 2 moved as one body. The undoped stacks' and crystalline oxides' values were calculated beforehand in our DFT code, with the same PAW files. A threshold shift is the vacuum step of a blank, which is the same stack with a layer of HfO₂, less this stack's. The learned potential is poor for open 4f shells, so it melted Y in place of Dy, and only the DFT relaxation tells the two apart. There Dy is trivalent, with its 4f electrons held in the core, so their levels are left out of the gap. The blank's layer has as many cations as this one. What HSE06 adds to the blank is taken from a blank with eight. No cell was tested for whether bonds still join the silica to the hafnia.", "check_against_measurements": "At this dose the method failed its check. With La, Al and Y, mean shifts from the blank were 0.165 V off, where predicting no shift gives 0.166, though the three came out in the measured order. From the stack with no layer, which wasn't the check's zero, they were 0.05 V off. The measured values were interpolated or scaled from other doses, and the other elements and quantities are unchecked at this one. Measured with Dy alone, in other stacks: about −0.25 V from a 1 nm cap, of which an unknown share reached the interface (Van Elshocht et al., Journal of Vacuum Science and Technology B 27, 209, 2009). No measured shift was compared for Zr.", "limits": "There is no silicon channel, gate metal or fixed charge, and the layer was put at the interface by hand. The potentials have no explicit long-range electrostatics. PET-MAD's energies favour large dipoles more than r²SCAN's do, so it probably exaggerates differences between layers. The slab's free faces can set its gap. The melt's height is fixed by an assumed volume for each oxide, which the added thickness mostly repeats.", "note": "This is one small glass. Its step scatters from glass to glass by 0.6 to 1.2 V, depending on the layer, so only the mean of many is a prediction. A state's shares are as our DFT code divides it among the atoms, and another division would give other shares.", "caution": "Some of these results are doubtful; see the notes after them.", "zero_of_the_shifts": "The blank only adds HfO₂ to HfO₂, which should shift nothing, yet its vacuum step lies 0.21 ± 0.05 V from that of the stack with no layer, for an unknown cause. So the zero of these shifts is unsure by about that much, and those from the blank were mostly more negative than the measured ones. This layer's mean shift is negative from the blank and positive from the stack with no layer, so the calculation doesn't show which way it moves a threshold.", "threshold_shift_of_all_cells_V": {"mean": -0.064, "standard_error": 0.065, "cells": 128, "mean_from_the_stack_with_no_layer": 0.15}, "r2SCAN": {"vacuum_step_hafnia_less_silica_eV": -1.025, "slab_gap_eV": 4.032, "highest_filled_state_shares": {"O": 0.95, "Si": 0.0, "Hf": 0.05, "Zr": 0.0, "Dy": 0.0}, "lowest_empty_state_shares": {"O": 0.37, "Si": 0.01, "Hf": 0.21, "Zr": 0.4, "Dy": 0.01}, "threshold_shift_V": -0.162, "largest_force_left_eV_per_angstrom": 0.041, "dopants": {"Dy": {"effective_coordination_number": 4.04, "oxygen_bond_angstrom": 2.201, "share_of_its_oxygens_on_Si": 0.89, "share_of_its_oxygens_on_Hf": 0.44}, "Zr": {"effective_coordination_number": 5.01, "oxygen_bond_angstrom": 2.094, "share_of_its_oxygens_on_Si": 0.75, "share_of_its_oxygens_on_Hf": 0.25}}, "Si_O_Si_bridges": 40, "oxygens_on_one_Si": 16, "O_O_bonds": 0}, "structure_from_the_learned_potentials": {"cell_angstrom": [10.5, 10.5, 28.0], "elements": "O O O O O O Si O O O O O Si Si O O Si O O Si O O Si Si O O O Si O Si Si O O O O O Si O O O Si O O Si Si Si O Si Si Si Si Si O O Si Si O O O O O Si O O Si O O O O O O O Hf O Hf Hf O Hf Hf Hf O Hf O O O O O O O Hf Hf O Hf Hf O O O O Hf O O O Hf O O O O Hf O O O O O Hf O O O Hf Hf Hf O Hf O O O Hf Hf O O O O O O O O O O Hf Hf O O O Hf O Zr O O Dy O Zr O O Dy O O", "tags": "11011101000011110100001111110101011001101010001011111001111110011000000121112121222212212121211121221121211211122111211112222122112212222121112211111111111", "positions_angstrom": [[9.276, 3.493, 11.411], [2.885, 1.738, 13.938], [5.738, 10.232, 6.309], [4.597, 5.665, 11.23], [4.335, 3.263, 12.209], [3.644, 9.702, 14.164], [6.43, 6.566, 7.538], [1.955, 7.597, 14.484], [1.25, 0.537, 7.423], [0.655, 1.933, 5.302], [3.642, 8.702, 6.748], [6.142, 5.999, 9.059], [6.291, 2.309, 15.325], [5.066, 6.682, 10.084], [10.07, 1.321, 9.07], [6.417, 8.659, 13.576], [0.728, 7.141, 7.939], [2.191, 1.789, 9.526], [9.621, 7.134, 5.392], [8.644, 1.46, 8.277], [10.139, 5.967, 7.696], [3.02, 0.403, 5.63], [5.232, 2.032, 11.677], [10.059, 0.03, 11.93], [2.418, 5.43, 13.024], [5.56, 3.592, 14.67], [8.015, 7.139, 14.974], [2.511, 7.059, 13.05], [0.461, 9.756, 5.197], [5.782, 7.557, 12.601], [0.999, 1.764, 8.459], [4.583, 1.349, 10.381], [2.16, 6.698, 7.286], [1.093, 7.54, 9.466], [8.792, 0.898, 11.408], [4.944, 6.432, 6.823], [1.363, 0.512, 5.806], [7.859, 2.391, 9.339], [6.588, 6.108, 13.043], [7.773, 0.113, 8.051], [3.37, 0.647, 9.602], [8.379, 9.39, 5.88], [7.839, 3.912, 16.803], [7.14, 9.61, 6.937], [4.124, 10.233, 6.687], [3.674, 7.267, 7.458], [5.162, 1.027, 15.24], [10.28, 2.947, 6.287], [1.496, 8.728, 10.5], [7.112, 8.596, 15.083], [1.271, 1.469, 13.951], [8.233, 2.361, 10.942], [9.347, 6.435, 12.685], [0.056, 8.493, 7.343], [9.87, 8.713, 5.89], [4.133, 0.691, 13.982], [0.775, 1.028, 12.471], [0.206, 9.651, 10.717], [5.152, 0.842, 12.762], [1.916, 7.87, 11.824], [9.691, 9.543, 13.104], [9.252, 5.818, 6.34], [8.962, 2.128, 6.825], [6.746, 2.563, 11.587], [8.184, 6.078, 13.719], [9.746, 4.379, 5.696], [3.961, 7.389, 9.053], [6.796, 8.162, 7.601], [7.65, 5.815, 6.745], [4.055, 0.388, 8.18], [0.745, 3.134, 7.602], [2.738, 9.748, 10.156], [5.082, 6.7, 21.273], [5.256, 4.157, 18.489], [4.887, 0.538, 17.398], [8.68, 5.676, 17.564], [5.081, 2.816, 22.746], [6.82, 8.206, 18.68], [3.332, 4.112, 22.376], [1.432, 0.484, 17.301], [1.582, 2.816, 22.749], [6.833, 9.363, 22.374], [10.332, 0.333, 20.988], [6.832, 2.862, 20.792], [10.369, 1.917, 16.986], [5.084, 8.068, 22.744], [5.082, 0.008, 22.798], [3.252, 1.719, 17.212], [3.33, 2.861, 20.791], [1.505, 5.689, 17.61], [3.332, 9.362, 22.374], [8.626, 6.961, 19.18], [6.83, 4.112, 22.376], [10.301, 3.025, 18.72], [3.277, 9.682, 16.905], [1.516, 4.263, 19.012], [3.332, 0.334, 20.984], [8.367, 9.355, 18.561], [8.58, 6.698, 21.274], [10.335, 8.113, 20.788], [1.592, 9.585, 18.924], [7.791, 2.044, 14.803], [10.332, 9.36, 22.375], [1.503, 1.734, 19.071], [3.333, 5.585, 20.987], [5.828, 8.687, 16.126], [5.044, 1.686, 19.121], [1.582, 6.698, 21.272], [5.154, 9.487, 18.697], [4.68, 6.173, 15.309], [6.359, 1.957, 16.969], [8.582, 8.067, 22.745], [8.582, 0.009, 22.803], [7.034, 3.018, 18.642], [3.147, 7.128, 17.141], [4.901, 6.944, 19.07], [10.333, 2.86, 20.794], [9.3, 3.051, 15.585], [10.192, 8.486, 18.653], [3.331, 3.129, 18.66], [0.083, 9.569, 17.022], [5.083, 1.449, 21.273], [3.333, 8.111, 20.789], [1.582, 5.258, 22.799], [5.082, 5.258, 22.801], [4.877, 5.771, 17.309], [1.582, 1.448, 21.276], [8.583, 2.817, 22.749], [6.837, 6.528, 17.4], [3.156, 4.569, 17.158], [8.578, 5.258, 22.802], [6.83, 5.584, 20.986], [1.596, 6.995, 19.148], [6.836, 8.113, 20.788], [1.582, 8.066, 22.743], [6.834, 0.336, 20.986], [1.583, 0.008, 22.802], [3.253, 8.452, 18.729], [10.331, 4.112, 22.378], [1.029, 0.376, 15.118], [8.654, 4.355, 19.078], [10.301, 6.985, 17.172], [8.584, 1.45, 21.277], [10.33, 5.584, 20.988], [3.848, 8.134, 15.386], [10.388, 4.475, 16.985], [8.811, 4.676, 14.315], [10.219, 8.898, 14.99], [8.221, 9.611, 15.496], [4.586, 4.866, 13.237], [0.43, 2.886, 14.237], [8.59, 1.799, 19.149], [0.009, 4.572, 12.674], [4.204, 7.323, 13.159], [5.792, 7.872, 11.027]]}, "structure_after_r2SCAN": {"cell_angstrom": [10.5, 10.5, 28.0], "elements": "O O O O O O Si O O O O O Si Si O O Si O O Si O O Si Si O O O Si O Si Si O O O O O Si O O O Si O O Si Si Si O Si Si Si Si Si O O Si Si O O O O O Si O O Si O O O O O O O Hf O Hf Hf O Hf Hf Hf O Hf O O O O O O O Hf Hf O Hf Hf O O O O Hf O O O Hf O O O O Hf O O O O O Hf O O O Hf Hf Hf O Hf O O O Hf Hf O O O O O O O O O O Hf Hf O O O Hf O Zr O O Dy O Zr O O Dy O O", "tags": "11011101000011110100001111110101011001101010001011111001111110011000000121112121222212212121211121221121211211122111211112222122112212222121112211111111111", "positions_angstrom": [[8.921, 3.588, 11.472], [2.425, 1.82, 13.979], [5.738, 10.232, 6.309], [4.418, 5.556, 11.109], [3.972, 3.147, 11.972], [3.199, 9.735, 14.146], [6.43, 6.566, 7.538], [1.556, 7.586, 14.487], [1.25, 0.537, 7.423], [0.655, 1.933, 5.302], [3.642, 8.702, 6.748], [6.142, 5.999, 9.059], [5.639, 2.405, 15.446], [5.012, 6.633, 10.074], [10.064, 1.344, 9.075], [5.958, 8.549, 13.757], [0.728, 7.141, 7.939], [2.201, 1.762, 9.515], [9.621, 7.134, 5.392], [8.644, 1.46, 8.277], [10.139, 5.967, 7.696], [3.02, 0.403, 5.63], [5.0, 1.92, 11.709], [9.803, 0.078, 11.916], [2.018, 5.413, 12.978], [4.961, 3.624, 14.61], [7.241, 6.875, 15.351], [2.165, 7.049, 13.078], [0.461, 9.756, 5.197], [5.412, 7.481, 12.703], [0.999, 1.764, 8.459], [4.511, 1.003, 10.501], [2.16, 6.698, 7.286], [0.976, 7.53, 9.484], [8.559, 0.933, 11.33], [4.944, 6.432, 6.823], [1.363, 0.512, 5.806], [7.798, 2.418, 9.285], [6.189, 6.038, 13.125], [7.773, 0.113, 8.051], [3.295, 0.539, 9.584], [8.379, 9.39, 5.88], [7.183, 4.036, 16.843], [7.14, 9.61, 6.937], [4.124, 10.233, 6.687], [3.674, 7.267, 7.458], [4.528, 1.107, 15.413], [10.28, 2.947, 6.287], [1.291, 8.746, 10.51], [6.571, 8.489, 15.292], [0.799, 1.576, 14.032], [7.986, 2.396, 10.916], [8.966, 6.606, 13.241], [0.056, 8.493, 7.343], [9.87, 8.713, 5.89], [3.656, 0.749, 14.058], [0.409, 1.15, 12.518], [0.029, 9.705, 10.733], [4.839, 0.96, 12.99], [1.631, 7.92, 11.866], [9.39, 9.608, 13.082], [9.252, 5.818, 6.34], [8.962, 2.128, 6.825], [6.479, 2.513, 11.545], [7.655, 6.045, 13.984], [9.746, 4.379, 5.696], [3.961, 7.389, 9.053], [6.796, 8.162, 7.601], [7.65, 5.815, 6.745], [4.055, 0.388, 8.18], [0.745, 3.134, 7.602], [2.559, 9.679, 10.077], [4.294, 6.92, 21.382], [4.486, 4.322, 18.679], [4.152, 0.741, 17.549], [7.926, 5.875, 17.576], [4.293, 3.036, 22.856], [6.09, 8.408, 18.77], [2.544, 4.332, 22.486], [0.719, 0.642, 17.406], [0.794, 3.037, 22.858], [6.045, 9.584, 22.483], [9.544, 0.554, 21.097], [6.044, 3.083, 20.901], [9.653, 2.0, 17.128], [4.296, 8.289, 22.854], [4.294, 0.229, 22.908], [2.497, 1.877, 17.312], [2.542, 3.082, 20.901], [0.75, 5.856, 17.734], [2.544, 9.583, 22.483], [7.92, 7.161, 19.253], [6.042, 4.333, 22.486], [9.547, 3.205, 18.828], [2.626, 9.827, 16.994], [0.737, 4.465, 19.147], [2.544, 0.555, 21.094], [7.644, 9.543, 18.587], [7.792, 6.919, 21.384], [9.547, 8.333, 20.897], [0.861, 9.812, 19.049], [7.143, 2.021, 15.022], [9.544, 9.58, 22.485], [0.752, 1.94, 19.189], [2.545, 5.805, 21.096], [5.337, 8.837, 16.333], [4.22, 1.863, 19.25], [0.794, 6.919, 21.381], [4.42, 9.671, 18.823], [4.141, 6.487, 15.597], [5.568, 2.222, 17.11], [7.794, 8.288, 22.854], [7.794, 0.23, 22.913], [6.308, 3.274, 18.758], [2.369, 7.303, 17.263], [4.09, 7.154, 19.215], [9.545, 3.08, 20.904], [8.652, 3.095, 15.707], [9.459, 8.646, 18.717], [2.554, 3.286, 18.78], [-0.494, 9.623, 17.049], [4.295, 1.67, 21.383], [2.545, 8.332, 20.899], [0.794, 5.478, 22.909], [4.294, 5.479, 22.91], [4.095, 5.948, 17.532], [0.794, 1.669, 21.385], [7.795, 3.038, 22.858], [6.054, 6.623, 17.677], [2.404, 4.727, 17.29], [7.79, 5.479, 22.912], [6.042, 5.805, 21.096], [0.803, 7.209, 19.251], [6.048, 8.334, 20.898], [0.794, 8.287, 22.852], [6.046, 0.557, 21.095], [0.795, 0.228, 22.911], [2.492, 8.646, 18.847], [9.543, 4.333, 22.487], [0.516, 0.49, 15.194], [7.899, 4.568, 19.133], [9.58, 7.11, 17.233], [7.796, 1.67, 21.386], [9.542, 5.805, 21.098], [3.272, 8.292, 15.568], [9.674, 4.587, 17.06], [8.211, 4.554, 14.313], [9.842, 8.91, 14.976], [7.831, 9.376, 15.49], [4.134, 4.737, 12.998], [-0.088, 2.956, 14.355], [7.815, 2.01, 19.254], [-0.472, 4.642, 12.864], [3.835, 7.182, 13.117], [5.599, 7.786, 11.133]]}, "notes_on_the_results": {"known_limit": "Where our DFT code holds a lanthanide's 4f shell in the core, it uses pslibrary's PAW files with an added f projector. That projector was set by agreement with VASP, so a repeat in VASP isn't wholly independent. "}, "run_times": ["melt and quench of 2 cells with the learned potential PET-MAD, 64 runs (155 atoms): 1,913 to 5,503 s each on 4 vCPUs (AMD EPYC, Intel Xeon).", "r²SCAN relaxation in our DFT code, 128 runs (155 atoms): 96 to 713 s each on 16 vCPUs (AMD EPYC, Intel Xeon).", "HSE06 single point in our DFT code, 4 runs (155 atoms): 552 to 812 s each on 16 vCPUs (AMD EPYC)."]}